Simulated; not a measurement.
{"series": "Permittivity and gap: Ruddlesden–Popper A₄Ti₃O₁₀, as a (001) film at +2% biaxial strain", "what_changes": "A", "about": "These values are gathered from the members' own records, and the series may have further members that aren't given here. A pair of members is compared in the methods that have both. The methods disagree on it if two put it in opposite orders, each by more than any stated margin, and it's otherwise too close to tell if one is within that margin. Signs are counted likewise. A percentage is null where the mean size is within the margin. Agreement between methods doesn't show that they're right.", "quantities": [{"quantity": "1000 over the static permittivity normal to the film", "methods_and_checks": ["DFT in VASP at 0 K, in small ordered cells, from structures that the learned potential PET-MAD proposed. Each functional has its own relaxations. A ferroelectric cell's permittivity is that of one frozen domain. So a dopant or strain that makes it more polar can lower it here, and yet raise it at room temperature, by bringing the Curie point nearer. No such permittivity has a check against measurements. Of the checks against measurements that bear on such cells, r²SCAN+rVV10 passed 2 and missed 3, as the members' records say."], "members": [{"member": "Ba", "note": "By formal charges, its ions' shifts give a polarisation in µC/cm² of 23.6 in r²SCAN+rVV10, 23.6 in PBEsol and 20.2 in the LDA. Its own record lists a doubt.", "r²SCAN+rVV10": 34.8, "PBEsol": 33.4, "LDA": 35.0}, {"member": "Ca", "note": "By formal charges, its ions' shifts give a polarisation in µC/cm² of 11.2 in r²SCAN+rVV10, 13.3 in PBEsol and 13.9 in the LDA. Its own record lists a doubt.", "r²SCAN+rVV10": 34.1, "PBEsol": 32.4, "LDA": 34.9}, {"member": "Sr", "note": "By formal charges, its ions' shifts give a polarisation in µC/cm² of 16.3 in r²SCAN+rVV10, 18.4 in PBEsol and 14.9 in the LDA. Its own record lists a doubt.", "r²SCAN+rVV10": 34.2, "PBEsol": 32.8, "LDA": 35.1}], "agreement": {"margin": 0.5, "all methods": {"on_each_member's_sign": {"agree": 3, "disagree": 0}, "on_each_pair's_order": {"agree": 0, "disagree": 0, "too_close_to_tell": 3}}, "PBEsol against r²SCAN+rVV10": {"on_each_member's_sign": {"agree": 3, "disagree": 0}, "on_each_pair's_order": {"agree": 2, "disagree": 0, "too_close_to_tell": 1}, "mean_difference": -1.5, "mean_absolute_difference_as_percent_of_the_mean_size": 4.4, "mean_absolute_difference_in_changes_between_members_as_percent_of_their_mean_size": null}, "LDA against r²SCAN+rVV10": {"on_each_member's_sign": {"agree": 3, "disagree": 0}, "on_each_pair's_order": {"agree": 0, "disagree": 0, "too_close_to_tell": 3}, "mean_difference": 0.633, "mean_absolute_difference_as_percent_of_the_mean_size": 1.8, "mean_absolute_difference_in_changes_between_members_as_percent_of_their_mean_size": null}}}, {"quantity": "1000 over the mean static permittivity", "methods_and_checks": ["DFT in VASP at 0 K, in small ordered cells, from structures that the learned potential PET-MAD proposed. Each functional has its own relaxations. A ferroelectric cell's permittivity is that of one frozen domain. So a dopant or strain that makes it more polar can lower it here, and yet raise it at room temperature, by bringing the Curie point nearer. No such permittivity has a check against measurements. Of the checks against measurements that bear on such cells, r²SCAN+rVV10 passed 2 and missed 3, as the members' records say."], "members": [{"member": "Ba", "note": "By formal charges, its ions' shifts give a polarisation in µC/cm² of 23.6 in r²SCAN+rVV10, 23.6 in PBEsol and 20.2 in the LDA. Its own record lists a doubt.", "r²SCAN+rVV10": 34.5, "PBEsol": 31.4, "LDA": 27.6}, {"member": "Ca", "note": "By formal charges, its ions' shifts give a polarisation in µC/cm² of 11.2 in r²SCAN+rVV10, 13.3 in PBEsol and 13.9 in the LDA. Its own record lists a doubt.", "r²SCAN+rVV10": 15.7, "PBEsol": 16.3, "LDA": 14.0}, {"member": "Sr", "note": "By formal charges, its ions' shifts give a polarisation in µC/cm² of 16.3 in r²SCAN+rVV10, 18.4 in PBEsol and 14.9 in the LDA. Its own record lists a doubt.", "r²SCAN+rVV10": 13.9, "PBEsol": 15.9, "LDA": 12.5}], "agreement": {"margin": 0.4, "all methods": {"on_each_member's_sign": {"agree": 3, "disagree": 0}, "on_each_pair's_order": {"agree": 2, "disagree": 0, "too_close_to_tell": 1}}, "PBEsol against r²SCAN+rVV10": {"on_each_member's_sign": {"agree": 3, "disagree": 0}, "on_each_pair's_order": {"agree": 2, "disagree": 0, "too_close_to_tell": 1}, "mean_difference": -0.167, "mean_absolute_difference_as_percent_of_the_mean_size": 8.9, "mean_absolute_difference_in_changes_between_members_as_percent_of_their_mean_size": 24.8}, "LDA against r²SCAN+rVV10": {"on_each_member's_sign": {"agree": 3, "disagree": 0}, "on_each_pair's_order": {"agree": 3, "disagree": 0}, "mean_difference": -3.33, "mean_absolute_difference_as_percent_of_the_mean_size": 15.6, "mean_absolute_difference_in_changes_between_members_as_percent_of_their_mean_size": 26.7}}}, {"quantity": "the permittivity between fields of ±1 MV/cm normal to the film", "methods_and_checks": ["DFT in VASP at 0 K, in small ordered cells, from structures that the learned potential PET-MAD proposed. Each functional has its own relaxations. Of the checks against measurements that bear on such cells, r²SCAN+rVV10 passed none and missed 1, as the members' records say."], "members": [{"member": "Ba", "note": "Its own record lists a doubt.", "r²SCAN+rVV10": 28.7, "PBEsol": 29.9, "LDA": 28.5}, {"member": "Ca", "note": "Its own record lists a doubt.", "r²SCAN+rVV10": 29.3, "PBEsol": 30.9, "LDA": 28.7}, {"member": "Sr", "note": "Its own record lists a doubt.", "r²SCAN+rVV10": 29.2, "PBEsol": 30.4, "LDA": 28.5}], "agreement": {"margin": 0.9, "all methods": {"on_each_member's_sign": {"agree": 3, "disagree": 0}, "on_each_pair's_order": {"agree": 0, "disagree": 0, "too_close_to_tell": 3}}, "PBEsol against r²SCAN+rVV10": {"on_each_member's_sign": {"agree": 3, "disagree": 0}, "on_each_pair's_order": {"agree": 0, "disagree": 0, "too_close_to_tell": 3}, "mean_difference": 1.33, "mean_absolute_difference_as_percent_of_the_mean_size": 4.6, "mean_absolute_difference_in_changes_between_members_as_percent_of_their_mean_size": null}, "LDA against r²SCAN+rVV10": {"on_each_member's_sign": {"agree": 3, "disagree": 0}, "on_each_pair's_order": {"agree": 0, "disagree": 0, "too_close_to_tell": 3}, "mean_difference": -0.5, "mean_absolute_difference_as_percent_of_the_mean_size": 1.7, "mean_absolute_difference_in_changes_between_members_as_percent_of_their_mean_size": null}}}, {"quantity": "the gap, in eV", "methods_and_checks": ["DFT in VASP at 0 K, in small ordered cells, from structures that the learned potential PET-MAD proposed. Each functional has its own relaxations, but for the hybrids and any G₀W₀, which are on the r²SCAN+rVV10 structures. Of the checks against measurements that bear on such cells, HSE06 passed 1 and missed none, as the members' records say."], "members": [{"member": "Ba", "note": "Its own record lists a doubt.", "r²SCAN+rVV10": 2.87, "PBEsol": 2.45, "LDA": 2.29, "HSE06": 4.02, "dielectric-dependent hybrid": 4.19}, {"member": "Ca", "note": "Its own record lists a doubt.", "r²SCAN+rVV10": 2.9, "PBEsol": 2.59, "LDA": 2.5, "HSE06": 4.1, "dielectric-dependent hybrid": 4.22}, {"member": "Sr", "note": "Its own record lists a doubt.", "r²SCAN+rVV10": 2.45, "PBEsol": 2.15, "LDA": 2.04, "HSE06": 3.59, "dielectric-dependent hybrid": 3.73}], "agreement": {"margin": 0.02, "all methods": {"on_each_member's_sign": {"agree": 3, "disagree": 0}, "on_each_pair's_order": {"agree": 3, "disagree": 0}}, "PBEsol against r²SCAN+rVV10": {"on_each_member's_sign": {"agree": 3, "disagree": 0}, "on_each_pair's_order": {"agree": 3, "disagree": 0}, "mean_difference": -0.343, "mean_absolute_difference_as_percent_of_the_mean_size": 12.5, "mean_absolute_difference_in_changes_between_members_as_percent_of_their_mean_size": 26.7}, "LDA against r²SCAN+rVV10": {"on_each_member's_sign": {"agree": 3, "disagree": 0}, "on_each_pair's_order": {"agree": 3, "disagree": 0}, "mean_difference": -0.463, "mean_absolute_difference_as_percent_of_the_mean_size": 16.9, "mean_absolute_difference_in_changes_between_members_as_percent_of_their_mean_size": 40.0}, "HSE06 against r²SCAN+rVV10": {"on_each_member's_sign": {"agree": 3, "disagree": 0}, "on_each_pair's_order": {"agree": 3, "disagree": 0}, "mean_difference": 1.16, "mean_absolute_difference_as_percent_of_the_mean_size": 42.5, "mean_absolute_difference_in_changes_between_members_as_percent_of_their_mean_size": 13.3}, "dielectric-dependent hybrid against r²SCAN+rVV10": {"on_each_member's_sign": {"agree": 3, "disagree": 0}, "on_each_pair's_order": {"agree": 3, "disagree": 0}, "mean_difference": 1.31, "mean_absolute_difference_as_percent_of_the_mean_size": 47.7, "mean_absolute_difference_in_changes_between_members_as_percent_of_their_mean_size": 8.9}}}]}